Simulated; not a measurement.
{"formula": "C6H16I4N2Pb", "space_group": "P2_1/c", "property": "relaxed structure and formation energy", "method": {"name": "r²SCAN+rVV10", "program": "our DFT code", "known_error": "On molecular and organic crystals with hydrogen in our tests, none with a Hubbard U, it put 14 formation energies 0.1 eV per atom below their measured enthalpies, and made volumes 5% too small, on average. Its competing phases and elements may have used any of our builds. Put on one zero, their energies agreed within 0.13 meV per atom in nine of ten, but about one magnetic run in fifty ended in another state."}, "notes": ["The values with spin–orbit coupling rest on a further run, with no atom moved. All the others leave it out. In our tests on six compounds, our DFT code and VASP differed by 0.01 eV per atom on average in the coupling's effect on the formation energy.", "The hull is built from a list of measured and predicted phases of these elements, in the same method. Most of those were relaxed by a learned potential and then loosely by DFT, which in a few left the potential's cell as it was.", "Without spin–orbit coupling, which lowers free atoms of Tl, Pb, Bi and Po, the cohesive energy is too high.", "The formation energy leaves out zero-point energy, which matters with so much hydrogen, and in our tests those of compounds rich in N–H bonds lay 0.06 to 0.19 eV per atom below their measured enthalpies.", "An organic compound can lie far above the hull and still keep, since its bonds change only over high barriers.", "The groups are judged by their atoms' distances, and leave out bonds to metals.", "A label such as H1 counts that element's sites, in the structure's order.", "The formation energy is relative to N₂ molecules, H₂ molecules, fcc Pb, graphite and solid I₂.", "Our list of phases has no other structure of this formula, so none was compared.", "Without spin–orbit coupling, the gap in r²SCAN+rVV10 of a halide of Tl or Pb is typically about 10% too narrow.", "With spin–orbit coupling a gap in r²SCAN+rVV10 is usually too narrow, so it needn't be nearer the real one than the gap without."], "caution": "Some of these results are doubtful; see the notes after them.", "structure": {"cell": {"a": 11.806, "b": 8.945, "c": 8.602, "beta": 109.72}, "sites": [["N", "4e", 0.2418, 0.0369, 0.6758], ["H", "4e", 0.1811, 0.531, 0.0906], ["H", "4e", 0.2182, 0.4565, 0.2809], ["H", "4e", 0.235, 0.1442, 0.6276], ["H", "4e", 0.3014, 0.7476, 0.7065], ["H", "4e", 0.3303, 0.6138, 0.9695], ["H", "4e", 0.4298, 0.0538, 0.8052], ["H", "4e", 0.4899, 0.5865, 0.0904], ["H", "4e", 0.4606, 0.7266, 0.3285], ["Pb", "2a", 0, 0, 0], ["C", "4e", 0.3657, 0.5196, 0.2193], ["C", "4e", 0.3817, 0.6846, 0.2325], ["C", "4e", 0.3989, 0.6015, 0.0898], ["I", "4e", 0.0525, 0.6946, 0.8339], ["I", "4e", 0.2779, 0.0854, 0.0983]], "relaxed_in": "r²SCAN+rVV10", "before_relaxation": {"source": "a measured one from the Crystallography Open Database", "space_group": "P2_1/c", "cell": {"a": 12.475, "b": 8.656, "c": 8.75, "beta": 110.28}, "sites": [["N", "4e", 0.233, 0.0221, 0.6858], ["H", "4e", 0.1952, 0.5169, 0.0848], ["H", "4e", 0.2056, 0.5223, 0.2591], ["H", "4e", 0.2222, 0.1261, 0.6849], ["H", "4e", 0.3245, 0.7485, 0.7206], ["H", "4e", 0.3248, 0.5964, 0.9922], ["H", "4e", 0.4151, 0.0598, 0.8095], ["H", "4e", 0.4625, 0.5544, 0.0884], ["H", "4e", 0.4621, 0.7096, 0.3167], ["Pb", "2a", 0, 0, 0], ["C", "4e", 0.3591, 0.5123, 0.2332], ["C", "4e", 0.3874, 0.6761, 0.238], ["C", "4e", 0.3877, 0.581, 0.0974], ["I", "4e", 0.052, 0.695, 0.8299], ["I", "4e", 0.2635, 0.0856, 0.1045]]}}, "values": {"formation_energy_eV_per_atom": -0.237, "energy_above_hull_meV_per_atom": 134, "cohesive_energy_eV_per_atom": 3.76, "band_gap_eV": 2.6, "gap_is_direct": true, "least_direct_gap_eV": 2.6, "density_g_per_cm3": 3.23, "volume_Å3_per_atom": 14.74, "magnetic_order": "none", "formation_energy_with_spin_orbit_eV_per_atom": -0.226, "band_gap_with_spin_orbit_eV": 1.73, "least_direct_gap_with_spin_orbit_eV": 1.73, "covalent_groups_of_non_metals_per_formula_unit": {"C3H8N": 2}, "dimensions_of_bonding": 2, "is_polar": false, "nearest_neighbours_Å": {"N–H": 1.03, "H–C": 1.08, "H–I": 2.5, "Pb–I": 3.19}, "neighbours": {"N": "3 H (2 at 1.03 and 1 at 1.04 Å) and 1 C at 1.47 Å", "H1, H2 and H3": "1 N at 1.03 to 1.04 Å, facing 1 I at 2.50 to 2.66 Å (N–H···I 150 to 168°)", "H4, H5, H6, H7 and H8": "1 C at 1.08 Å", "Pb": "6 I (2 at 3.19, 2 at 3.23 and 2 at 3.24 Å) [PbI₆ octahedron, angles 86 to 94°]", "C1": "1 H at 1.08 Å, 1 N at 1.47 Å and 2 C at 1.49 Å", "C2 and C3": "2 H at 1.08 Å (116° apart) and 2 C at 1.49 to 1.51 Å (C–C–C 60°)", "I1": "1 H at 2.66 Å (bonded to another atom) and 2 Pb at 3.23 and 3.24 Å (Pb–I–Pb 147°)", "I2": "1 H at 2.50 Å (bonded to another atom) and 1 Pb at 3.19 Å"}, "lowest_mixture_of_other_formulas": [{"formula": "NH4I", "space_group": "P4/nmm", "share_of_atoms": 0.414, "formation_energy_eV_per_atom": -0.499, "structure_is_from": "the Materials Project"}, {"formula": "CH4", "space_group": "I-43m", "share_of_atoms": 0.345, "formation_energy_eV_per_atom": -0.258, "structure_is_from": "the Materials Project"}, {"formula": "C", "share_of_atoms": 0.138}, {"formula": "PbI2", "space_group": "P6_3mc", "share_of_atoms": 0.103, "formation_energy_eV_per_atom": -0.732, "structure_is_from": "the Materials Project"}], "energy_above_that_mixture_meV_per_atom": 134}, "measured": ["Measured at 173 K: a = 12.475 Å, b = 8.656 Å, c = 8.750 Å and β = 110.28° (Billing and Lemmerer, CrystEngComm, 2007; COD 7202661). The relaxed volume is 3.5% smaller. In the measured cell, the relaxed fractional coordinates put every atom but H within 0.25 Å of its measured place, and every H within 0.61 Å. A measured place of H is often rough, above all where it was found with X-rays, which hardly see H and put it too near the atom that it is bonded to.", "Measured: volume 15.28 Å³/atom (173 K, diffraction)."], "notes_on_the_results": {"notes": ["DFT reaches this structure both by itself and after a learned potential has taken the relaxation's first steps. No distortion of lower symmetry was looked for, except any that an order of spins or orbitals brings, so the crystal may be unstable against one.", "Through its 6 I, Pb shares corners with 4 Pb (Pb–I–Pb 147°). That count leaves out N and C.", "The strongest bonds, judged by their lengths, form layers and separate C₃H₈N groups, and the shortest contact between those is H–H at 2.26 Å. That joins two of one kind of part, and not parts of different kinds. Between atoms other than H it is N–I at 3.50 Å.", "The relaxed crystal is itself among the listed phases, and the Materials Project or the COD lists a sample in its space group.", "No moments survive from a start with parallel spins.", "The band gap is direct, at the zone-boundary point k = (0.5, 0, 0). The conduction bands are as low at Γ, to within 0.01 eV. Here k is in the reciprocal axes of the conventional cell.", "Its band edges weren't searched for again with spin–orbit coupling, so its gap with that may be too wide."]}, "run_times": {"relaxation_and_ground_state": ["The learned potential PET-MAD, first guess at the structure, which DFT may not use (58 atoms): 32 s on 4 vCPUs (AMD EPYC).", "Our DFT code, r²SCAN+rVV10 single point, 3 runs (58 atoms, 12 k-points): from 7 s to 16 s (spin-polarised) on 16 vCPUs (AMD EPYC), summing to 39 s.", "Our DFT code, r²SCAN+rVV10 relaxation, 3 runs (58 atoms): from 29 s (54 k-points, 2 steps) to 33 s (12 k-points, 9 steps) on 16 vCPUs (AMD EPYC), summing to 94 s.", "Our DFT code, r²SCAN+rVV10 single point with band energies, 2 runs (58 atoms, 12 k-points): 19 s (bands at 23 k-points) and 34 s (bands at 60 k-points) on 16 vCPUs (AMD EPYC).", "Our DFT code, r²SCAN+rVV10+SOC single point with band energies (58 atoms, 12 k-points, bands at 13 k-points): 38 s on 16 vCPUs (AMD EPYC).", "Together these used 62 vCPU-minutes."]}}